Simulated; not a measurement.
{"title": "Os dissolved in Hf", "series": ["Guests in Hf, on the host's site", "Os in elemental metals, on the host's site"], "method": "Plane-wave PAW DFT in our DFT code, in a neutral periodic cell of the ideal crystal, of fixed size, at 0 K, with no zero-point energy or spin–orbit coupling. The learned potential PET-MAD-S 1.6 proposed starting structures, and gives none of the values. r²SCAN relaxed them with quicker settings: a 2×2×2 k-mesh, a smearing of 0.2 eV, coarser grids, larger cores for a host's late metals, and plane waves that fade out around 390 eV. r²SCAN's energies are single points at those structures, on a 5×5×5 mesh (interpolated from a coarser one) with that cutoff at 570 eV and a search for lower electronic and magnetic states, and are extrapolated from a smearing of 0.1 eV to none. PBEsol, RPBE and optB86b-vdW gave single points on the coarse mesh, with spin only where r²SCAN has moments and with those structures stretched to each one's own lattice, and take r²SCAN's correction for the mesh.", "definitions": "A solution energy is that of putting one guest atom in the crystal, and is positive where that costs energy. The guest comes from hexagonal close-packed Os. A removed host atom joins the host. A relaxation volume is by how much the defect would swell the crystal at a fixed shape (which the bulk modulus also assumes), from the cell's pressure. The strain energy is roughly what that swelling would take off the solution energy, and hasn't been taken off. A route's highest saddle includes the making of any vacancy, and so is its activation energy in equilibrium, along its easiest direction. Routes and sites that aren't listed aren't compared, and may be lower.", "known_errors": "These solution energies haven't been checked against measurements. In metals, solutes' activation energies by vacancies were on average 6% off the measured ones, and their differences 74%. That misses our mark for the differences. In tests, a final mesh 1.6 times as dense moved 9 solution energies by 0.03 eV on average (0.9% of their size, and 0.06 eV at most). Cells of twice the size moved 15 solution energies by 0.05 eV on average (1.4% of their size, and 0.19 eV at most). VASP in our DFT code's place moved 9 solution energies by 0.01 eV on average (0.3% of their size, and 0.03 eV at most).", "host": {"name": "Hf", "structure": "hexagonal close-packed", "space_group": "P6_3/mmc (194)", "r²SCAN lattice constants, Å": [3.199, 3.199, 5.047], "r²SCAN bulk modulus, GPa": 110, "supercell": "96 sites, at least 12.79 Å from their images"}, "sites": {"on the Hf site": {"solution energy, eV": {"r²SCAN": 0.25, "PBEsol": 0.36, "RPBE": 0.29, "optB86b-vdW": 0.25}, "agreement": "r²SCAN, PBEsol, RPBE and optB86b-vdW put it from 0.25 to 0.36 eV, a spread of 44% of r²SCAN's value.", "in r²SCAN": {"guest's nearest atoms' distances, Å": {"Hf": [2.65, 2.66, 2.91, 2.91, 2.91, 2.91, 3.26, 3.27]}, "guest's moment, μB": 0.0, "relaxation volume, Å³": -8.1, "those distances in the perfect crystal, Å": {"Hf": [3.13, 3.13, 3.13, 3.13, 3.13, 3.13, 3.2, 3.2, 3.2, 3.2, 3.2, 3.2]}, "guest's distance from the site, Å": 0.7, "largest move of a host atom, Å": 0.1, "strain energy of the fixed cell, eV": 0.01, "atoms around the guest (x y z from it, Å)": "Hf -1.59 -2.13 0.00; Hf 1.59 -2.13 0.00; Hf 1.56 -0.18 2.44; Hf 1.56 -0.18 -2.45; Hf -1.56 -0.18 -2.44; Hf -1.56 -0.18 2.45; Hf 3.18 0.74 0.00; Hf -3.18 0.74 0.00; Hf 0.00 2.48 -2.46; Hf 0.00 2.48 2.46"}}}, "compared": {"each route's highest saddle over the guest on its lowest site, eV": {"by vacancies": {"r²SCAN": 3.39, "PBEsol": 3.19, "RPBE": 3.01, "optB86b-vdW": 3.12}}}, "run_times": ["r²SCAN relaxation of the perfect supercell, in our DFT code (96 atoms): 105 s on 16 vCPUs (AMD EPYC).", "r²SCAN single points at the full cutoff, on the fine mesh with a search for lower electronic states, and on the coarse mesh, in our DFT code, 2 runs (96 atoms): 66 s each on one H100.", "single points in PBEsol, RPBE, optB86b-vdW, in our DFT code, 2 runs (96 atoms): 15 to 17 s each on one H100.", "relaxations of a reference crystal or molecule in each functional, in our DFT code, 4 runs (2 atoms): 12 to 38 s each on 8 vCPUs (AMD EPYC).", "a search for single sites' forms with the learned potential PET-MAD-S 1.6, which only proposes structures (96 atoms): 106 s on 4 vCPUs (AMD EPYC).", "r²SCAN relaxations of one site, in our DFT code (96 atoms): 585 s on 8 vCPUs (AMD EPYC 9755)."]}